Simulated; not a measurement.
{"formula": "SrSnSi3O9", "space_group": "P-6c2", "property": "Seebeck coefficient against doping and temperature", "of": {"carriers": "holes"}, "method": {"name": "Boltzmann equation at a constant relaxation time, on r²SCAN's bands with spin–orbit coupling", "program": "The DFT code and BoltzTraP2 26.3.1", "known_error": "In our only tests with gaps over 1 eV in r²SCAN, on three oxides and TiCoSb, whose gaps reach 2.2 eV, it fell short of all 14 measured coefficients, typically by a third. Our checks add no k-points between the lines that a note describes, so a value can occasionally be off by several times what they show, above all where many bands cross near an edge, as in a supercell."}, "notes": ["Each mass is that of one parabolic band with as many holes and the same conductivity or Seebeck coefficient.", "The values without an axis are for grains of all orientations side by side.", "While one sign of carrier conducts, the coefficient depends on how the relaxation time changes with energy, and not on its length. The second set of values has scattering in proportion to the density of states, which in doped crystals missed measurements by more, nearly always falling short, and sometimes had the wrong sign.", "Doping only moves the Fermi level in the static crystal's bands, which is crude at 10²¹ per cm³. Phonon drag and polarons are left out, and whether the crystal can be so doped or so heated isn't calculated.", "The remaining notes are on the crystal's structure and ground state.", "The gap in r²SCAN is typically 20 to 30% too narrow, by our tests."], "caution": "Some of these results are doubtful; see the notes after them.", "structure": {"cell": {"a": 6.614, "c": 9.902}, "sites": [["Sr", "2a", 0, 0, 0], ["Sn", "2c", "1/3", "2/3", 0], ["Si", "6k", 0.4379, 0.0497, 0.25], ["O", "6k", 0.4157, 0.2852, 0.25], ["O", "12l", 0.0873, 0.3969, 0.1135]], "relaxed_in": "r²SCAN", "starting_structure": "a guess, made by putting other elements into another crystal's structure, and relaxing or resizing it with learned potentials"}, "values": {"net_doping_per_cm3": [1e+18, 1e+19, 1e+20, 1e+21], "seebeck_coefficient_microvolt_per_K": {"300 K": [708, 510, 311, 113], "600 K": [760, 562, 363, 165], "900 K": [792, 593, 395, 196]}, "seebeck_coefficient_with_scattering_by_density_of_states_microvolt_per_K": {"300 K": [707, 509, 310, 112], "600 K": [750, 551, 352, 149], "900 K": [772, 573, 374, 172]}, "seebeck_coefficient_by_axis_microvolt_per_K": {"a": {"300 K": [696, 498, 299, 97], "600 K": [743, 545, 346, 147], "900 K": [782, 583, 385, 189]}, "c": {"300 K": [714, 516, 317, 120], "600 K": [768, 570, 371, 172], "900 K": [796, 597, 399, 199]}}, "conductivity_over_relaxation_time_1e18_per_ohm_m_s": {"300 K": [0.0079, 0.079, 0.78, 7.3], "600 K": [0.0067, 0.067, 0.67, 6.2], "900 K": [0.0055, 0.055, 0.55, 5.1]}, "conductivity_over_relaxation_time_by_axis_1e18_per_ohm_m_s": {"a": {"300 K": [0.0041, 0.041, 0.4, 3.5], "600 K": [0.0031, 0.031, 0.3, 2.7], "900 K": [0.0024, 0.024, 0.23, 2.1]}, "c": {"300 K": [0.015, 0.15, 1.5, 15], "600 K": [0.014, 0.14, 1.4, 13], "900 K": [0.012, 0.12, 1.2, 11]}}, "fermi_level_below_the_valence_band_top_eV": {"300 K": [-0.16, -0.1, -0.04, 0.04], "600 K": [-0.36, -0.24, -0.12, 0.02], "900 K": [-0.58, -0.4, -0.22, -0.03]}, "conductivity_mass_in_electron_masses": {"300 K": [3.6, 3.6, 3.6, 3.9], "600 K": [4.2, 4.2, 4.2, 4.5], "900 K": [5.1, 5.1, 5.1, 5.5]}, "seebeck_mass_in_electron_masses": {"300 K": [5.3, 5.3, 5.2, 4.2], "600 K": [4.0, 3.9, 3.9, 3.5], "900 K": [3.4, 3.4, 3.3, 3.1]}, "highest_power_factor_over_relaxation_time_1e10_W_per_m_K2_s": {"300 K": 11, "600 K": 17, "900 K": 20}, "doping_at_that_power_factor_per_cm3": {"300 K": 5e+20, "600 K": 8e+20, "900 K": 1e+21}, "seebeck_coefficient_at_that_power_factor_microvolt_per_K": {"300 K": 178, "600 K": 185, "900 K": 196}, "gap_of_these_bands_eV": 4.57}, "ground_state": {"method": "r²SCAN", "program": "dft", "energy_above_hull_meV_per_atom": 0, "magnetic_order": "none"}, "notes_on_the_results": {"notes": ["The bands have a gap of 4.57 eV, against a gap of 4.57 eV without spin–orbit coupling.", "Within 0.3 eV of their top, the valence bands have maxima at K (one valley, in one spin–orbit branch), at M (one valley, in one spin–orbit branch), at K (2 valleys, in one spin–orbit branch, 0.18 eV lower), at K (2 valleys, in one spin–orbit branch, 0.19 eV lower) and further off at other points. Valleys with a barrier of under 15 meV between them count as one. Where the coupling parts the spins, a valley that is named for a point may lie beside it. Where two bands cross, the interpolation can make the crossing look like a valley.", "The sums count the calculated bands' states within 1.2 eV of the band edges, with BoltzTraP2's limit on the Fermi function's argument (fd._FD_XMAX) set to 60. For the second set, our script finds the mean squared velocity at each energy in bins of 0.005 meV, on up to eight randomly shifted k-meshes.", "BoltzTraP2 interpolated the bands from 180 k-points that symmetry leaves distinct, and misses further points near the edges by about 1 meV. The crystal's lattice planes lie up to 9.9 Å apart, so each k-point near a band edge was put on a line of 16 across the zone, at right angles to those planes. As a check, the sums were repeated with lines of half as many, and with a Fourier series that is smoother from one line to the next, each time with other random shifts. That changes the given tables of Seebeck coefficients and conductivities by 5% or less, with a coefficient's size taken as at least 86 μV/K and at most 500.", "The highest power factor is sought among the dopings of 10¹⁷ to 10²¹ per cm³ that give the coefficient the carriers' own sign, and leave the Fermi level within 0.5 eV of the gap. At 900 K it is still rising at one of those limits."]}, "run_times": {"this_property": ["r²SCAN+SOC single point with band energies, 3 runs (28 atoms, 48 k-points): from 15 s (bands at 3 k-points) to 2.4 min (bands at 93 k-points) on 16 vCPUs (AMD EPYC), summing to 3.2 min.", "r²SCAN+SOC single point with band energies (28 atoms, 48 k-points, bands at 109 k-points): 2.7 min on 16 vCPUs (Intel Xeon).", "BoltzTraP2, band interpolation and Boltzmann transport, 3 runs (28 atoms, 30 bands): from 33 s to 48 s (both of those: 180 irreducible k-points) on 4 vCPUs (Intel Xeon), summing to 1.9 min.", "BoltzTraP2, band interpolation and search for valleys (28 atoms, 30 bands, 77 irreducible k-points): 3 s on 4 vCPUs (AMD EPYC).", "Together these used 1.7 vCPU-hours."]}}